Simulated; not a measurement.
{"formula": "Rb2KMnO4", "space_group": "Imm2", "property": "refractive index and optical absorption", "method": {"name": "r²SCAN+U by independent particles, moved to HSE06's gap, without excitons, local fields, phonons or spin–orbit coupling", "program": "dft", "known_error": "We have no test on magnets, and in our tests on 54 other crystals with direct gaps over 1.2 eV, it missed the refractive index measured below the gap by 3% on average."}, "notes": ["In a magnet one shift for all transitions is crude, and those within an ion's own shell, which colour many such crystals, are missing.", "The onsets share the error of HSE06's gap. In our tests on 44 magnetic insulators of 3d metals, HSE06 missed the measured gap, mostly an edge of absorption, by 0.7 eV on average, and was usually too wide.", "Coordinates of k are in the reciprocal axes of the conventional cell.", "The remaining notes are on the crystal's structure and ground state.", "In our tests on oxides, the gap in r²SCAN with a U missed measured ones by 0.5 eV on average, and was about as often too wide as too narrow.", "r²SCAN+U can choose the wrong magnetic order, or give one to a crystal that really has none."], "caution": "The crystal's structure or ground state is in some doubt; see the notes after the results.", "structure": {"cell": {"a": 6.122, "b": 8.209, "c": 6.43}, "sites": [["Rb", "4d", 0, 0.2406, 0], ["K", "2a", 0, 0, 0.4896], ["Mn", "2b", 0, 0.5, 0.555], ["O", "4c", 0.2776, 0, 0.211], ["O", "4d", 0, 0.3277, 0.4101]], "relaxed_in": "r²SCAN+U (U = 1.7 eV on Mn)", "starting_structure": "a calculated one, made by putting other elements into a structure from the Materials Project or the Crystallography Open Database and relaxing it with the learned potential PET-OMat"}, "values": {"refractive_index_at_long_wavelengths": 1.71, "electronic_permittivity": 2.94, "refractive_index_at_589_nm": 1.75, "refractive_index_at_589_nm_by_polarisation": {"along a": 1.75, "along b": 1.76, "along c": 1.76}, "birefringence_at_long_wavelengths": 0.013, "birefringence_at_589_nm": 0.013, "abbe_number": 24, "onset_of_direct_absorption_at_1_per_μm_eV": 3.7, "onset_above_band_gap_eV": 0.09, "onset_of_direct_absorption_at_10_per_μm_eV": 3.98, "direct_absorption_at_589_nm_per_μm": 0, "efficiency_of_an_ideal_solar_cell_0.5_μm_thick_by_direct_absorption_percent": 0.5}, "ground_state": {"method": "r²SCAN+U", "program": "dft", "energy_above_hull_meV_per_atom": 59, "magnetic_order": "ferromagnetic", "kind_of_order_is_decided_in_this_method": false}, "notes_on_the_results": {"notes": ["Every transition is moved up by 1.45 eV, which makes the least direct gap 3.67 eV, as in HSE06. The band gap in HSE06 is 3.60 eV, and without phonons nothing is absorbed between the two.", "The transition across r²SCAN+U's least direct gap, at the zone-boundary point k = (0, 1, 0), is weak: its Kane energy 2|p|²/m is 0.17 eV, as a mean over polarisations (0.50 along a, 0.00 along b and 0.00 along c). No transition at that point up to 3.0 eV higher has a mean Kane energy of 1 eV.", "Some polarisation reaches 1 per μm at 3.67 eV, and at 3.91 eV all of them do, a spread of 0.24 eV. By axis, it is first reached at 3.67 eV along a, 3.83 eV along b and 3.91 eV along c.", "Up to 11 eV, the mean ε₂, smoothed by 0.1 eV, has 6 peaks, of which the lowest in energy and the most prominent are 1.2 at 4.1 eV, 2.5 at 6.8 eV, 4.4 at 7.6 eV and 4.9 at 8.6 eV.", "The remaining notes are on the crystal's structure and ground state.", "The magnetic order is undecided, since the lowest states are too close to rank with confidence.", "The gap depends on the order: in r²SCAN+U and on the same k-points, another state, with opposed spins and no net moment, has a gap that is 0.15 eV wider."]}, "run_times": {"this_property": ["HSE06 single point with band energies (8 atoms, 48 k-points, bands at 5 k-points, spin-polarised): 35 s on 16 vCPUs (Intel Xeon).", "r²SCAN+U single point with independent-particle optics (8 atoms, 6×6×6 k-mesh, 71 bands, k·p interpolation between the k-points, spin-polarised): 2.5 min on 4 vCPUs (Intel Xeon).", "r²SCAN+U single point with independent-particle optics (8 atoms, 6×6×6 k-mesh, 1 k-point for the optics, 19 empty bands, spin-polarised): 99 s on 4 vCPUs (Intel Xeon).", "Together these used 26 vCPU-minutes."]}}